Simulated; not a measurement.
{"formula": "CuMn5Se8", "space_group": "F-43m", "property": "relaxed structure and formation energy", "method": {"name": "r²SCAN", "program": "dft", "known_error": "On magnetic metals in our tests, it missed measured formation enthalpies by 0.08 eV per atom and volumes by 2% on average. Its competing phases and elements may have used any of our builds. Put on one zero, their energies agreed within 0.13 meV per atom in nine of ten, but about one magnetic run in fifty ended in another state."}, "notes": ["A learned potential took the relaxation's first steps, and DFT finished it. No distortion of lower symmetry was looked for, except any that an order of spins or orbitals brings, so the crystal may be unstable against one.", "The hull is built from a list of measured and predicted phases of these elements, in the same method. Most of those were relaxed by a learned potential and then loosely by DFT, which in a few left the potential's cell as it was.", "In our tests the cohesive energies of 22 transition metals missed by 0.4 eV per atom on average, and a compound carries its elements' errors in proportion.", "The states at the Fermi level are averaged over about 0.1 eV.", "A label such as Mn1 counts that element's sites, in the structure's order.", "The formation energy is relative to fcc Cu, antiferromagnetic δ-Mn (lower in r²SCAN than its usual form) and trigonal Se.", "Our list of phases has no other structure of this formula, so none was compared.", "Without a U, r²SCAN can turn an insulating sulfide or selenide with moments into a metal, as r²SCAN did GaV₄S₈ in our tests, though most such metals had no gap in HSE06 either.", "r²SCAN can give a metal moments that are too large, or that the real one lacks, and can choose the wrong order.", "r²SCAN's large moments on Mn made several metals' volumes over 5% too large in our tests."], "caution": "Some of these results are doubtful; see the notes after them.", "structure": {"cell": {"a": 10.621}, "sites": [["Cu", "4a", 0, 0, 0], ["Mn", "4c", 0.25, 0.25, 0.25], ["Mn", "16e", 0.628, 0.628, 0.628], ["Se", "16e", 0.3843, 0.3843, 0.3843], ["Se", "16e", 0.8691, 0.8691, 0.8691]], "relaxed_in": "r²SCAN", "before_relaxation": {"source": "a calculated one from the Alexandria database", "space_group": "F-43m", "cell": {"a": 10.62}, "sites": [["Cu", "4a", 0, 0, 0], ["Mn", "4c", 0.25, 0.25, 0.25], ["Mn", "16e", 0.6284, 0.6284, 0.6284], ["Se", "16e", 0.3847, 0.3847, 0.3847], ["Se", "16e", 0.8684, 0.8684, 0.8684]]}}, "values": {"formation_energy_eV_per_atom": -0.722, "energy_above_hull_meV_per_atom": 17, "cohesive_energy_eV_per_atom": 3.6, "band_gap_eV": 0.0, "states_at_fermi_level_per_eV_per_atom": 0.38, "unenhanced_sommerfeld_coefficient_mJ_per_K2_per_mol_of_atoms": 0.9, "density_g_per_cm3": 5.38, "volume_Å3_per_atom": 21.4, "magnetic_order": "ferromagnetic", "kind_of_order_is_decided_in_this_method": true, "net_moment_μB_per_formula_unit": 20.0, "dimensions_of_bonding": 3, "is_polar": false, "nearest_neighbours_Å": {"Cu–Se": 2.41, "Mn–Se": 2.47}, "neighbours": {"Cu": "4 Se at 2.41 Å [CuSe₄ tetrahedron]", "Mn1": "4 Se at 2.47 Å [MnSe₄ tetrahedron]", "Mn2": "6 Se (3 at 2.56 and 3 at 2.59 Å) [MnSe₆ octahedron, angles 84 to 94°]", "Se1": "4 Mn (1 at 2.47 and 3 at 2.59 Å)", "Se2": "1 Cu at 2.41 Å and 3 Mn at 2.56 Å"}, "shortest_distances_of_other_pairs_Å": {"Mn–Mn": 3.67}, "lowest_mixture_of_other_formulas": [{"formula": "CuMn2Se4", "space_group": "Fd-3m", "share_of_atoms": 0.5, "formation_energy_eV_per_atom": -0.651, "structure_is_by_analogy": true}, {"formula": "MnSe", "space_group": "F-43m", "share_of_atoms": 0.286, "formation_energy_eV_per_atom": -0.94, "structure_is_from": "the Materials Project"}, {"formula": "MnSe2", "space_group": "P-3m1", "share_of_atoms": 0.214, "formation_energy_eV_per_atom": -0.675, "structure_is_by_analogy": true}], "energy_above_that_mixture_meV_per_atom": 17}, "notes_on_the_results": {"notes": ["Through its 4 Se, Cu shares corners with 12 Mn. Through its 4 Se, Mn1 shares corners with 12 Mn (Mn–Se–Mn 121°). Through its 6 Se, Mn2 shares edges with 6 Mn, and corners with 3 Cu and 3 Mn (Mn–Se–Mn 121°).", "The MnSe in the mixture lies 40 meV per atom below its usual form, which is in space group Fm-3m (COD 1541251).", "The MnSe₂ in the mixture lies 46 meV per atom below a measured form, which is in space group Pa-3 (COD 1010097).", "The relaxed crystal is itself among the listed phases, one from Alexandria.", "The Mn ions lie on a symmetry axis and, by a rough count from the net moment, may have their d level partly filled, and no run started from a Jahn–Teller distortion that alternates from ion to ion. So r²SCAN could have missed a gap that needs such a distortion, or an order of the orbitals or charges."]}, "run_times": {"relaxation_and_ground_state": ["The learned potential PET-OMat, first guess at the structure, which DFT may not use (14 atoms): 10 s on 4 vCPUs (AMD EPYC).", "r²SCAN single point, 3 runs (14 atoms, spin-polarised): from 13 s (3×3×3 k-mesh) to 28 s (6×6×6 k-mesh, light settings) on 4 vCPUs (AMD EPYC), summing to 62 s.", "r²SCAN single point, 10 runs (spin-polarised): from 15 s (14 atoms, 7×7×7 k-mesh) to 72 s (28 atoms, 108 k-points, light settings) on 16 vCPUs (AMD EPYC), summing to 5.8 min.", "r²SCAN relaxation, 2 runs (14 atoms, 5×5×5 k-mesh, spin-polarised, 5 steps): 13 to 21 s each on 16 vCPUs (AMD EPYC).", "r²SCAN single point with band energies, 2 runs (14 atoms, 7×7×7 k-mesh, spin-polarised): 11 s (bands at 2 k-points) and 32 s (bands at 47 k-points) on 16 vCPUs (AMD EPYC).", "Together these used 2.0 vCPU-hours."]}}